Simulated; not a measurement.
{"formula": "SrAgF4", "space_group": "C2/m", "property": "effective masses", "method": {"name": "r²SCAN without spin–orbit coupling or phonons, as the bare bands' conductivity masses, averaged over each edge's carriers at 300 K", "program": "The DFT code and BoltzTraP2 26.3.1"}, "notes": ["A carrier's mass is the harmonic mean over directions.", "The distance to the next band is the least at one k-point, among the states within 0.1 eV of the edge.", "The masses are averaged over magnetic domains.", "The moments are held in their order, which a real crystal may have lost at 300 K. Another order, even of nearly the same energy, can halve or double a heavy mass.", "Values are capped at 50 mₑ. A heavier mass is only rough, and the interpolation's noise can make it far too light.", "The remaining notes are on the crystal's structure and ground state.", "r²SCAN can choose the wrong magnetic order, or give one to a crystal that really has none."], "caution": "Some of these results are doubtful; see the notes after them.", "structure": {"cell": {"a": 5.868, "b": 5.796, "c": 5.549, "beta": 99.98}, "sites": [["Ag", "2a", 0, 0, 0], ["Sr", "2d", 0, 0.5, 0.5], ["F", "8j", 0.1891, 0.2379, 0.2428]], "relaxed_in": "r²SCAN", "starting_structure": "a calculated one from the Alexandria database"}, "values": {"electron_mass_mₑ": 21, "electron_masses_by_direction_mₑ": {"at 21° from the normal to the ab plane": 9.3, "along b": 31, "at 18° from [10−1]": "over 50"}, "electron_density_of_states_mass_mₑ": 22, "effective_density_of_conduction_states_at_300_K_per_cm3": 2.6e+21, "distance_to_the_next_conduction_band_of_its_spin_eV": 3.36, "hole_mass_mₑ": 17, "hole_masses_by_direction_mₑ": {"at 19° from the normal to the ab plane": 9.1, "along b": 24, "at 19° from a": 47}, "hole_density_of_states_mass_mₑ": 14, "effective_density_of_valence_states_at_300_K_per_cm3": 1.3e+21, "distance_to_the_next_valence_band_of_its_spin_eV": 0.45}, "ground_state": {"method": "r²SCAN", "program": "dft", "energy_above_hull_meV_per_atom": 26, "magnetic_order": "antiferromagnetic"}, "notes_on_the_results": {"notes": ["Electrons: 9.33 mₑ at 21° from the normal to the ab plane, 30.7 along b and 200 at 18° from [10−1], with a harmonic mean of 20.7. Their density-of-states mass, with all bands and valleys, is 22.2 mₑ. At the edge's own wavevector, the next band of its spin lies 4.95 eV higher. Among the states within 0.1 eV of the edge, that vertical distance falls to about 3.36 eV.", "The gap of these bands, 1.31 eV, is well under HSE06's, 3.06, so their edges may be other states than the real ones, or have other shapes.", "The magnetic cell is twice as large as the crystal's primitive cell. That folds the bands, so the next band can be the same one, brought from another wavevector.", "The remaining notes are on the crystal's structure and ground state.", "The crystal lies 26 meV per atom above another structure of this formula, one built by analogy with a form of SrCuF₄, in space group I4/mcm.", "Without a U, the gap in r²SCAN of a compound with moments on an open d shell can be several times too narrow."], "on_the_method": {"known_error": "We have no test on magnets or on bands as narrow as its electrons' and holes', whose masses depend strongly on the functional, and whose real carriers often hop as small polarons."}}, "run_times": {"this_property": ["r²SCAN single point with band energies, 4 runs (12 atoms, 240 k-points, spin-polarised): from 26 s (bands at 162 k-points) to 33 s (bands at 298 k-points) on 16 vCPUs (AMD EPYC), summing to 2.0 min.", "BoltzTraP2, band interpolation and Boltzmann transport (12 atoms, 4 bands, 420 irreducible k-points): 4 s on 4 vCPUs (AMD EPYC).", "Together these used 33 vCPU-minutes."]}}